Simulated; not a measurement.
{"formula": "SrHfSi3O9", "space_group": "P-6c2", "property": "point defect", "of": {"defect": "Hf on Si's site"}, "method": {"name": "r²SCAN supercell at one k-point, searched from several starting structures in PBEsol, relaxed in VASP, given its energies by single points in our DFT code, corrected for its size, and set against HSE06's band edges", "program": "VASP 6.6.1 for the supercells' structures, with our DFT code for their energies, our DFT code for the band edges and the permittivity, and pydefect 0.10.1 for the correction", "known_error": "This sort of defect wasn't checked systematically, but donors' levels deeper than 0.1 eV were 0.4 eV from measured ones on average, and anion vacancies' 0.6 eV, and localised holes were up to 0.8 eV too deep; formation energies were 0.5 eV off for Schottky and Frenkel pairs, nearly all in halides, and a like calculation of neutral oxygen vacancies was 0.8 eV off. All those tests but the oxygen vacancies' had VASP's energies for the supercells, and not our DFT code's. The cells weren't relaxed again in our DFT code, which would usually change the energies only slightly. A capture's relaxation and emission peak are more sensitive to that."}, "notes": ["Where Hf has a partly filled d or f shell, its levels are less sure, since r²SCAN misplaces such a shell.", "The remaining notes are on the crystal's structure and ground state.", "The gap in r²SCAN is typically 20 to 30% too narrow, by our tests."], "caution": "Some of these results are doubtful; see the notes after them.", "structure": {"cell": {"a": 6.622, "c": 10.036}, "sites": [["Sr", "2a", 0, 0, 0], ["Hf", "2c", "1/3", "2/3", 0], ["Si", "6k", 0.4333, 0.052, 0.25], ["O", "6k", 0.419, 0.2912, 0.25], ["O", "12l", 0.0877, 0.394, 0.1157]], "relaxed_in": "r²SCAN", "starting_structure": "a guess, made by putting other elements into another crystal's structure, and relaxing or resizing it with learned potentials"}, "values": {"host_band_gap_eV": 6.54, "stable_charges": [1, 0, -1, -2], "transition_levels": [{"charges": "+1/0", "above_valence_band_eV": 0.98, "below_conduction_band_eV": 5.57, "kind": "hole localised at the defect"}, {"charges": "0/-1", "above_valence_band_eV": 6.16, "below_conduction_band_eV": 0.39}, {"charges": "-1/-2", "above_valence_band_eV": 6.19, "below_conduction_band_eV": 0.35}], "formation_energy_with_fermi_level_at_valence_band_top_eV": {"+1": 1.68, "0": 2.65, "-1": 8.81, "-2": 15.0}, "formation_energy_with_fermi_level_in_mid_gap_eV": 2.65, "growth_for_these_energies": {"favours_the_defect": "most", "chemical_potentials_from_elements_at_0_K_eV": {"Hf": -2.58, "Si": 0.0}, "in_equilibrium_with": ["solid SiO₂ from the Materials Project", "solid HfSiO₄ from the Materials Project"]}, "opposite_growth": {"chemical_potentials_from_elements_at_0_K_eV": {"Hf": -9.46, "Si": -6.86}, "in_equilibrium_with": ["solid SiO₂ from the Materials Project", "solid SrHfSi₂O₇ from OQMD", "solid SrSiO₃ from the Materials Project"], "adds_to_formation_energy_eV": 0.02}, "unpaired_electrons": {"+1": 1, "0": 0, "-1": 1, "-2": 0}, "capture_of_a_carrier": {"charge_before": 1, "captures": "electron", "zero_phonon_line_eV": 5.57, "relaxation_energy_eV": 1.7, "mean_phonon_energy_meV": 63, "huang_rhys_factor": null, "classical_barrier_to_nonradiative_capture_eV": 2.19, "emission_peak_if_radiative_eV": 3.86, "emission_width_at_300_K_eV": 0.84}}, "ground_state": {"method": "r²SCAN", "program": "our DFT code", "energy_above_hull_meV_per_atom": 2, "magnetic_order": "none"}, "notes_on_the_results": {"notes": ["Charges from +2 to −2 were calculated, in a supercell of 84 atoms whose images lie 10.0 Å apart. There, at one mean-value k-point, away from Γ, VASP relaxed 20 defect structures with PBEsol, and then, with r²SCAN, the best at each charge that the defect held. A relaxation stops, often at its first step in the second functional, once it is predicted to gain under 4 meV more in the first or 8 meV in the second, and that gain is counted. One that runs out of steps may have up to 50 meV left. The size correction (after Kumagai and Oba) uses a static permittivity of 8.3.", "Aligned by the mean electrostatic potential, HSE06's valence-band top lies 0.81 eV below r²SCAN's, and its conduction-band bottom 0.33 eV above r²SCAN's, whose gap is 5.40 eV with the supercell's settings. These values leave out spin–orbit coupling, which hardly changes the ground state's gap. Unless it is said below, a deep level stays put while those edges move, so its depth changes by that edge's shift.", "The formation energies and levels are from single points in our DFT code with r²SCAN, at the same k-point, on the structures that VASP relaxed: the perfect cell's and the defect's at charges of +2, 0, −1 and −2, and also as the trapped hole distorts it. The elements' energies are our DFT code's too, as the chemical potentials are. The structures, the spins, the orbitals that decide which states count and the relaxation that follows a capture are VASP's. So are r²SCAN's own gap and band edges above, and the energy by which the perfect crystal traps a carrier, which therefore compares only roughly with the energies here.", "At the level (+1/0) the hole is localised on a single O (one with 1 Hf and 1 Si neighbours). Its energy is taken from the orbital that it empties, in the distorted cell with that orbital filled, since r²SCAN would spread it out, and moves with the valence-band top from r²SCAN to HSE06.", "At a charge of 0, it has 4 O at 1.91 to 1.98 Å, where Si had 4 O at 1.62 Å, and lies 0.3 Å off the site. At a charge of −1, with one unpaired electron and 52% of the atoms' spin on one Hf, it has 4 O at 1.95 to 2.04 Å, where Si had 4 O at 1.62 Å, and lies 0.5 Å off the site. At a charge of −2, it has 4 O at 1.96 to 2.08 Å, where Si had 4 O at 1.62 Å, and lies 0.5 Å off the site. At a charge of +1 the defect has the localised hole. 76% of its orbital is on one O. The O's bond to Si, of 1.62 Å, lengthens by 0.07 Å, and its bond to Hf, of 1.94 Å, lengthens by 0.32 Å.", "These energies put the crystal 2 meV per atom above its competing phases of other formulas, which is within the functional's error, so it is taken as level with them, which narrows the chemical potentials' range or fixes them.", "At a charge of +1 the defect can capture an electron from the conduction-band bottom, which frees 5.57 eV. The atoms then move, by 8.4 amu^½ Å in mass-weighted distance, and give 1.70 eV to phonons, so the emission peaks at 3.86 eV. Of that relaxation, 0.44 eV is the correction for the cell's size, mostly for the ions' polarisation beyond it. The motion and its forces are only those within the cell. By the forces that set off that motion, the phonons' mean energy is 63 meV, and so the Huang–Rhys factor is 27. That makes the band 0.77 eV wide at half its height in the cold, and 0.84 eV at 300 K. The two states' parabolas cross 2.2 eV up, which is the classical barrier to capture without light. Any error in HSE06's gap passes into these energies. Stiff modes rule the phonons' mean energy, and far softer ones the atoms' motion, so that Huang–Rhys factor can't be trusted. This isn't the light of a transition within Hf's own d or f shells, which wasn't calculated. The electron is taken from its band's edge, though by this method it first traps itself in this crystal, by 0.17 eV, which would lower the zero-phonon line by as much. In our tests in GaN, this method's emission peaks were 0.15 to 0.9 eV too low.", "By this method a hole also traps itself in the perfect crystal, by 0.81 eV, so no more than the rest of its depth binds it to the defect.", "With the Fermi level at the valence-band top, the formation energy is 2.90 eV at a charge of +2. By these runs that charge is never stable, and in a larger cell the defect may not keep it.", "O₂ is taken as no richer than at 1000 K and 1 bar, and all else is at 0 K. The supercell's shape and volume were held, and the strain around this Hf reaches its images, so the formation energies may be too high or too low.", "The charge −1 is stable by only 0.02 eV, which is within this method's error, so it may not be stable at all. Each charge's spin was chosen at a k-point that splits degenerate levels, and in PBEsol unless another came close there, so a higher one may be the true one. An electron that might trap itself beside it wasn't sought. Only the nearest neighbours are listed, so longer bonds may be left out. HSE06 often makes so wide a gap too narrow, by a few tenths of an eV or, in the widest, by over 2 eV, so levels may lie further from one edge or both than is given, and one just inside the true gap may be missed. The edges' error also passes into the formation energies of charged states, and of those with a shallow or localised carrier."]}, "run_times": {"this_property": ["Our DFT code, r²SCAN single point (28 atoms, 48 k-points): 16 s on 4 vCPUs (Intel Xeon).", "Our DFT code, HSE06 single point with band energies (28 atoms, 18 k-points, bands at 1 k-point): 89 s on 16 vCPUs (Intel Xeon).", "Our DFT code, r²SCAN single point with band energies (28 atoms, 75 k-points, bands at 4 k-points): 23 s on 4 vCPUs (Intel Xeon).", "Our DFT code, r²SCAN DFPT Γ-point phonons, permittivity and Born charges with their ground state (28 atoms, 48 k-points, further k-points of its own for the field's response): 80 s on 16 vCPUs (AMD EPYC).", "pydefect, finite-size charge corrections, 26 runs: 2 to 5 s each on 4 vCPUs, summing to 75 s.", "Our DFT code, r²SCAN single point, 6 runs (84 atoms, 1 k-point): from 18 s to 81 s (spin-polarised, charged cell) on 4 vCPUs (Intel Xeon), summing to 5.3 min.", "Our DFT code, r²SCAN single point with band energies (28 atoms, 75 k-points, bands at 13 k-points): 53 s on 4 vCPUs (Intel Xeon).", "Its runs, timed or not, include those on the perfect crystal, and any on an element, but not those behind its hull of competing phases."]}}